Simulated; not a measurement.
{"material": "amorphous SiO₂/largely crystalline HfO₂ with an oxide layer of U, at 3.6×10¹⁴ cations/cm²", "family": "thinner and thicker dipole layers between amorphous silica and largely crystalline hafnia", "design": {"dopant": "U", "codopant": null, "share": 50, "cations": 4}, "added_cations_1e14_per_cm2": {"U": 3.63}, "method": "Learned potentials made this structure. NEP89 quenched the two films, and PET-MAD relaxed them, and then, with every mass set to 25 u, melted the middle of the stack at 5000 K, held it at 3200 K for 4.5 ps, cooled it to 1400 K in 9 ps and then to 100 K, and relaxed it. r²SCAN at 500 eV (PAW, Γ point, dipole correction) then relaxed it for up to 12 steps, towards 0.12 eV/Å. Atoms tagged 0 stayed where the potentials put them, and those tagged 2 moved as one body. The undoped stacks' and crystalline oxides' values were calculated beforehand in the DFT code, with the same PAW files. A threshold shift is the vacuum step of a blank, which is the same stack with a layer of HfO₂, less this stack's. The blank's layer has as many cations as this one. What HSE06 adds to the blank is taken from a blank with eight. No cell was tested for whether bonds still join the silica to the hafnia.", "check_against_measurements": "At this dose the method failed its check. With La, Al and Y, mean shifts from the blank were 0.165 V off, where predicting no shift gives 0.166, though the three came out in the measured order. From the stack with no layer, which wasn't the check's zero, they were 0.05 V off. The measured values were interpolated or scaled from other doses, and the other elements and quantities are unchecked at this one. No measured shift was compared for U.", "limits": "There is no silicon channel, gate metal or fixed charge, and the layer was put at the interface by hand. The potentials have no explicit long-range electrostatics. PET-MAD's energies favour large dipoles more than r²SCAN's do, so it probably exaggerates differences between layers. The slab's free faces can set its gap. The melt's height is fixed by an assumed volume for each oxide, which the added thickness mostly repeats.", "note": "This is one small glass. Its step scatters from glass to glass by 0.6 to 1.2 V, depending on the layer, so only the mean of many is a prediction. A state's shares are as the DFT code divides it among the atoms, and another division would give other shares.", "zero_of_the_shifts": "The blank only adds HfO₂ to HfO₂, which should shift nothing, yet its vacuum step lies 0.21 ± 0.05 V from that of the stack with no layer, for an unknown cause. So the zero of these shifts is unsure by about that much, and those from the blank were mostly more negative than the measured ones.", "threshold_shift_of_all_cells_V": {"mean": -0.295, "standard_error": 0.068, "cells": 122, "mean_from_the_stack_with_no_layer": -0.094}, "r2SCAN": {"vacuum_step_hafnia_less_silica_eV": -1.419, "slab_gap_eV": 1.226, "highest_filled_state_shares": {"O": 0.89, "Si": 0.03, "Hf": 0.0, "U": 0.08}, "lowest_empty_state_shares": {"O": 0.08, "Si": 0.0, "Hf": 0.0, "U": 0.91}, "threshold_shift_V": 0.106, "largest_force_left_eV_per_angstrom": 0.068, "dopants": {"U": {"effective_coordination_number": 4.29, "oxygen_bond_angstrom": 2.003, "share_of_its_oxygens_on_Si": 0.22, "share_of_its_oxygens_on_Hf": 0.56}}, "Si_O_Si_bridges": 43, "oxygens_on_one_Si": 10, "O_O_bonds": 0}, "structure_from_the_learned_potentials": {"cell_angstrom": [10.5, 10.5, 28.0], "elements": "O Si O Si O O O Si Si Si Si O O O O O O O Si O O O O O O O O Si Si O O O Si Si Si Si O O O O O Si O Si Si O O Si O O O Si Si Si O O Si O O O O O O O O O O Si Si O O Si O O O O Hf O Hf O Hf O O O O O O O Hf O O O O Hf O Hf Hf Hf Hf Hf O O O O O O O O Hf Hf O O O O O O O O Hf Hf O O Hf O Hf O O Hf O Hf O Hf O O Hf O Hf O Hf Hf O Hf O O O O U O O O O O U O U O U O O O", "tags": "1110001101110111100011001101110100101100111100011110000000010000010000011221121111111212211212212211222212111121112221121222222221121121221211221111111111111111", "positions_angstrom": [[7.971, 5.387, 11.844], [3.078, 4.195, 14.401], [6.303, 2.647, 9.21], [8.991, 2.382, 6.116], [5.299, 9.043, 7.015], [9.316, 6.219, 5.03], [0.591, 0.446, 14.423], [7.912, 0.801, 11.486], [4.609, 7.704, 7.598], [0.645, 3.518, 12.843], [5.543, 2.441, 10.623], [1.969, 0.814, 10.343], [9.418, 9.768, 7.378], [8.574, 1.436, 12.817], [7.017, 5.395, 9.442], [2.149, 4.045, 13.089], [4.002, 5.397, 9.429], [3.86, 3.095, 7.904], [1.38, 1.75, 6.475], [6.755, 5.609, 5.023], [0.754, 1.994, 12.252], [4.657, 7.826, 9.218], [10.026, 8.776, 5.029], [5.055, 3.831, 5.764], [5.867, 3.829, 11.402], [8.437, 1.298, 9.988], [8.08, 2.36, 7.47], [4.259, 6.687, 10.378], [9.468, 5.765, 11.316], [9.679, 7.329, 11.735], [10.437, 7.407, 7.228], [6.314, 1.204, 11.392], [5.292, 5.45, 5.696], [2.692, 6.386, 6.047], [2.552, 2.022, 9.417], [8.342, 5.941, 8.656], [3.049, 7.398, 11.116], [9.574, 5.643, 9.678], [0.071, 2.704, 6.389], [8.96, 0.892, 5.412], [2.105, 3.643, 9.441], [1.011, 0.496, 12.805], [10.476, 4.667, 11.915], [9.658, 8.889, 11.261], [9.948, 10.167, 5.88], [8.339, 5.241, 7.215], [8.464, 3.611, 5.197], [7.438, 1.61, 8.728], [8.251, 9.68, 11.52], [0.329, 9.759, 12.005], [9.853, 1.97, 16.709], [4.161, 2.634, 6.382], [5.199, 0.071, 7.53], [8.218, 5.172, 5.596], [0.951, 0.298, 5.877], [2.693, 2.35, 5.71], [10.4, 7.28, 5.597], [2.547, 5.174, 7.14], [3.906, 0.121, 8.509], [10.04, 8.853, 9.697], [8.208, 7.57, 8.497], [5.4, 6.366, 7.063], [3.919, 6.022, 5.013], [6.625, 0.3, 8.238], [1.715, 1.569, 8.039], [3.989, 2.17, 10.357], [4.995, 1.237, 6.404], [9.597, 8.398, 8.228], [3.162, 4.442, 8.468], [3.12, 7.67, 6.941], [1.366, 6.71, 5.196], [6.602, 5.211, 11.007], [2.599, 0.07, 12.891], [1.836, 9.78, 22.983], [1.836, 6.282, 22.987], [8.593, 7.791, 16.392], [4.541, 4.465, 18.634], [1.834, 2.78, 22.983], [1.868, 10.166, 15.821], [3.958, 6.402, 17.479], [9.663, 1.085, 18.561], [5.424, 3.776, 16.885], [6.018, 0.757, 16.867], [1.912, 8.873, 9.009], [0.21, 2.868, 19.153], [4.241, 4.533, 20.973], [7.317, 2.853, 15.248], [9.49, 4.538, 20.972], [2.986, 8.031, 22.559], [5.468, 6.209, 19.407], [0.206, 9.869, 19.303], [9.494, 8.03, 20.974], [10.285, 3.338, 14.201], [2.983, 1.031, 22.556], [6.761, 1.033, 21.17], [4.384, 7.025, 15.665], [0.4, 9.78, 21.454], [5.651, 6.282, 21.458], [0.975, 8.185, 18.709], [4.662, 7.982, 18.861], [9.487, 1.037, 20.971], [1.516, 4.533, 21.169], [9.527, 9.784, 22.922], [9.525, 2.785, 22.923], [4.525, 9.671, 11.479], [9.528, 6.282, 22.929], [3.155, 5.767, 14.784], [5.479, 2.765, 19.334], [1.386, 2.961, 17.221], [9.602, 4.619, 18.841], [6.765, 4.534, 21.167], [5.803, 8.782, 14.574], [3.213, 8.709, 15.042], [0.873, 8.428, 16.731], [4.237, 1.032, 20.973], [7.088, 6.282, 22.986], [4.278, 9.783, 22.931], [2.782, 3.727, 18.37], [5.245, 2.162, 15.474], [8.232, 1.033, 22.555], [0.188, 7.484, 14.26], [4.278, 6.28, 22.927], [8.237, 8.031, 22.557], [1.52, 8.032, 21.167], [2.983, 4.53, 22.557], [7.084, 2.784, 22.984], [6.768, 8.031, 21.169], [5.647, 2.783, 21.457], [7.086, 9.781, 22.984], [6.494, 1.089, 18.795], [5.745, 8.315, 17.118], [5.648, 9.781, 21.458], [5.629, 9.775, 19.355], [8.418, 10.419, 15.27], [0.398, 2.783, 21.454], [2.361, 3.354, 15.598], [8.235, 4.533, 22.557], [1.512, 1.032, 21.167], [9.054, 1.889, 14.749], [0.4, 6.283, 21.457], [8.116, 2.262, 18.916], [7.14, 4.723, 16.11], [4.242, 8.038, 20.976], [4.274, 2.782, 22.926], [2.833, 8.62, 18.645], [4.514, 3.494, 14.208], [4.432, 9.982, 13.699], [7.988, 5.065, 17.868], [8.126, 10.282, 18.09], [6.062, 6.104, 15.319], [0.215, 4.799, 17.096], [5.515, 6.384, 11.343], [10.261, 6.54, 15.728], [5.782, 0.884, 13.986], [3.038, 9.476, 10.236], [8.831, 5.392, 15.102], [7.246, 9.347, 16.306], [0.203, 6.33, 19.262], [1.623, 0.912, 17.292], [3.632, 0.727, 15.346]]}, "structure_after_r2SCAN": {"cell_angstrom": [10.5, 10.5, 28.0], "elements": "O Si O Si O O O Si Si Si Si O O O O O O O Si O O O O O O O O Si Si O O O Si Si Si Si O O O O O Si O Si Si O O Si O O O Si Si Si O O Si O O O O O O O O O O Si Si O O Si O O O O Hf O Hf O Hf O O O O O O O Hf O O O O Hf O Hf Hf Hf Hf Hf O O O O O O O O Hf Hf O O O O O O O O Hf Hf O O Hf O Hf O O Hf O Hf O Hf O O Hf O Hf O Hf Hf O Hf O O O O U O O O O O U O U O U O O O", "tags": "1110001101110111100011001101110100101100111100011110000000010000010000011221121111111212211212212211222212111121112221121222222221121121221211221111111111111111", "positions_angstrom": [[7.881, 5.401, 11.842], [2.98, 4.396, 14.331], [6.229, 2.652, 9.167], [8.991, 2.382, 6.116], [5.299, 9.043, 7.015], [9.316, 6.219, 5.03], [0.369, 0.618, 14.404], [7.795, 0.855, 11.466], [4.609, 7.704, 7.598], [0.533, 3.627, 12.838], [5.463, 2.476, 10.578], [1.877, 0.848, 10.342], [9.418, 9.768, 7.378], [8.444, 1.5, 12.799], [6.989, 5.42, 9.424], [2.058, 4.088, 13.05], [3.988, 5.406, 9.426], [3.86, 3.095, 7.904], [1.38, 1.75, 6.475], [6.755, 5.609, 5.023], [0.574, 2.115, 12.209], [4.623, 7.858, 9.217], [10.026, 8.776, 5.029], [5.055, 3.831, 5.764], [5.779, 3.865, 11.349], [8.368, 1.376, 10.005], [8.08, 2.36, 7.47], [4.196, 6.715, 10.355], [9.362, 5.845, 11.33], [9.511, 7.413, 11.745], [10.437, 7.407, 7.228], [6.199, 1.244, 11.382], [5.292, 5.45, 5.696], [2.692, 6.386, 6.047], [2.469, 2.072, 9.422], [8.342, 5.941, 8.656], [2.952, 7.444, 11.025], [9.544, 5.665, 9.708], [0.071, 2.704, 6.389], [8.96, 0.892, 5.412], [2.062, 3.681, 9.426], [0.78, 0.619, 12.781], [10.406, 4.818, 11.964], [9.505, 8.954, 11.236], [9.948, 10.167, 5.88], [8.339, 5.241, 7.215], [8.464, 3.611, 5.197], [7.397, 1.636, 8.712], [8.088, 9.729, 11.462], [0.108, 9.869, 12.021], [9.654, 2.172, 16.66], [4.161, 2.634, 6.382], [5.199, 0.071, 7.53], [8.218, 5.172, 5.596], [0.951, 0.298, 5.877], [2.693, 2.35, 5.71], [10.4, 7.28, 5.597], [2.547, 5.174, 7.14], [3.906, 0.121, 8.509], [10.018, 8.88, 9.707], [8.208, 7.57, 8.497], [5.4, 6.366, 7.063], [3.919, 6.022, 5.013], [6.625, 0.3, 8.238], [1.715, 1.569, 8.039], [3.91, 2.168, 10.339], [4.995, 1.237, 6.404], [9.597, 8.398, 8.228], [3.162, 4.442, 8.468], [3.12, 7.67, 6.941], [1.366, 6.71, 5.196], [6.528, 5.245, 10.973], [2.36, 0.17, 12.869], [1.559, 10.068, 22.913], [1.56, 6.57, 22.917], [8.305, 8.055, 16.341], [4.301, 4.756, 18.566], [1.557, 3.068, 22.913], [1.637, 10.37, 15.811], [3.738, 6.646, 17.385], [9.415, 1.36, 18.527], [5.245, 4.017, 16.834], [5.772, 1.006, 16.85], [1.897, 8.908, 8.916], [-0.016, 3.135, 19.074], [3.964, 4.82, 20.904], [7.142, 3.057, 15.188], [9.214, 4.826, 20.902], [2.71, 8.319, 22.489], [5.219, 6.495, 19.334], [-0.033, 10.158, 19.228], [9.217, 8.318, 20.904], [10.177, 3.474, 14.206], [2.706, 1.319, 22.486], [6.485, 1.321, 21.1], [4.2, 7.249, 15.577], [0.124, 10.068, 21.384], [5.375, 6.57, 21.388], [0.733, 8.454, 18.711], [4.42, 8.268, 18.803], [9.21, 1.325, 20.901], [1.239, 4.82, 21.099], [9.25, 10.072, 22.852], [9.248, 3.073, 22.853], [4.397, 9.698, 11.611], [9.252, 6.57, 22.859], [3.024, 5.985, 14.631], [5.226, 3.05, 19.264], [1.204, 3.221, 17.152], [9.357, 4.865, 18.789], [6.489, 4.822, 21.098], [5.556, 8.926, 14.527], [2.993, 8.943, 15.053], [0.576, 8.658, 16.71], [3.96, 1.32, 20.903], [6.811, 6.57, 22.916], [4.001, 10.071, 22.861], [2.536, 4.028, 18.334], [5.063, 2.414, 15.438], [7.956, 1.321, 22.485], [-0.088, 7.707, 14.283], [4.001, 6.568, 22.857], [7.96, 8.319, 22.487], [1.244, 8.32, 21.097], [2.706, 4.818, 22.487], [6.808, 3.072, 22.914], [6.491, 8.319, 21.099], [5.371, 3.071, 21.387], [6.81, 10.069, 22.914], [6.246, 1.382, 18.775], [5.53, 8.56, 17.065], [5.372, 10.069, 21.388], [5.371, 10.053, 19.282], [8.21, 10.615, 15.248], [0.121, 3.07, 21.384], [2.321, 3.604, 15.598], [7.958, 4.821, 22.487], [1.235, 1.319, 21.097], [8.874, 2.075, 14.712], [0.123, 6.571, 21.388], [7.876, 2.577, 18.835], [6.943, 4.94, 16.019], [3.966, 8.326, 20.906], [3.998, 3.07, 22.856], [2.588, 8.875, 18.518], [4.431, 3.725, 14.117], [4.22, 10.206, 13.674], [7.833, 5.41, 17.722], [7.872, 10.558, 18.043], [5.877, 6.322, 15.258], [-0.008, 5.032, 17.016], [5.447, 6.42, 11.323], [9.981, 6.801, 15.769], [5.644, 1.03, 14.04], [2.949, 9.532, 10.195], [8.644, 5.652, 14.998], [6.98, 9.631, 16.273], [-0.06, 6.595, 19.173], [1.479, 1.183, 17.215], [3.425, 0.963, 15.234]]}, "run_times": ["melt and quench of 2 cells with the learned potential PET-MAD, 64 runs (160 atoms): 1,976 to 4,891 s each on 4 vCPUs (AMD EPYC, Intel Xeon).", "r²SCAN relaxation, 128 runs (160 atoms): 357 to 4,882 s each on 16 vCPUs (AMD EPYC, Intel Xeon).", "HSE06 single point, 4 runs (160 atoms): 571 to 777 s each on 16 vCPUs (AMD EPYC)."]}